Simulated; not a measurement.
{"formula": "Ag2MnCr2Se6", "space_group": "C2/m", "property": "orbital make-up of the electronic states", "method": {"name": "r²SCAN, with Löwdin's projections of the states", "program": "our DFT code", "known_error": "In our tests on 61 crystals, our DFT code and VASP agreed within 0.05 eV on a centre and 1 point on a share nine times in ten, but another choice of orbitals often changes a share by 10 to 60% of itself, and typically moves a centre by 0.1 eV, or by 0.3 for an early metal's d and 0.7 for a metal's p."}, "notes": ["Our DFT code projects the states on free atoms' orbitals, made orthogonal by Löwdin's method, and our own script averages over energy, so counts and shares are approximate.", "A shell's centre is the mean energy of the middle 80% of its filled states, over all its element's atoms, and its marks are the means around their 10% and 90% points. Its count includes its share of the bonds, so a formally empty shell has one too.", "Energies are from the valence-band top, and states are counted down to −12 eV, or −17 for Cr 3d and Se 4p. A shell may have gaps between its marks, so its centre is a mean and needn't be a level. Weight in a distant band can pull a mark far out, and the centre too.", "The shares of the highest filled and the lowest empty state are means over any states that are degenerate with them. Those within 0.3 eV can differ, since a flatter band nearby can outweigh that state.", "The rest of the states lies in shells that aren't named, such as most elements' outer s, or in no orbital, as between the atoms. Most metals' empty p shells aren't projected on, so their neighbours' counts and shares take in part of that weight.", "These states are calculated without spin–orbit coupling, which would split Se 4p.", "The remaining notes are on the crystal's structure and ground state.", "r²SCAN can choose the wrong magnetic order, or give one to a crystal that really has none."], "caution": "The crystal's structure or ground state is in some doubt; see the notes after the results.", "values": {"filled_shells": {"Ag 4d": {"electrons_per_atom": 9.8, "centre_eV": -3.91, "lower_mark_eV": -4.9, "upper_mark_eV": -2.4}, "Mn 3d": {"electrons_per_atom": 5.3, "centre_eV": -3.73, "lower_mark_eV": -5.0, "upper_mark_eV": -2.3}, "Cr 3d": {"electrons_per_atom": 4.7, "centre_eV": -2.41, "lower_mark_eV": -5.1, "upper_mark_eV": -1.1}, "Se 4p": {"electrons_per_atom": 4.7, "centre_eV": -3.22, "lower_mark_eV": -5.4, "upper_mark_eV": -1.1}}, "shares_within_0.3_eV_of_the_valence_band_top_percent": {"Se 4p": 87, "Cr 3d": 5, "Ag 4d": 5, "Mn 3d": 1, "the rest": 3}, "shares_within_0.3_eV_of_the_conduction_band_bottom_percent": {"Se 4p": 54, "Mn 3d": 20, "Cr 3d": 14, "Ag 4d": 2, "the rest": 10}, "shares_of_the_highest_filled_state_percent": {"Se 4p": 89, "Ag 4d": 8, "Cr 3d": 1, "the rest": 2}, "shares_of_the_lowest_empty_state_percent": {"Se 4p": 48, "Mn 3d": 21, "Cr 3d": 15, "Ag 4d": 2, "the rest": 13}}, "structure": {"cell": {"a": 6.359, "b": 11.011, "c": 6.921, "beta": 77.66}, "sites": [["Ag", "4g", 0, 0.1407, 0], ["Mn", "2c", 0, 0, 0.5], ["Cr", "4h", 0, 0.3322, 0.5], ["Se", "4i", 0.2812, 0, 0.7033], ["Se", "8j", 0.2113, 0.1667, 0.2934]], "relaxed_in": "r²SCAN", "starting_structure": "a calculated one from the Alexandria database"}, "ground_state": {"method": "r²SCAN", "program": "our DFT code", "energy_above_hull_meV_per_atom": 31, "magnetic_order": "antiferromagnetic"}, "notes_on_the_results": {"notes": ["The remaining notes are on the crystal's structure and ground state.", "The crystal's relaxation moved far from the starting structure.", "Calculated moments can open a gap as narrow as this crystal's in one that is really a metal, as r²SCAN's do in TaSe₂, though a real gap may also be wider."]}, "run_times": {"this_property": ["Our DFT code, r²SCAN single point with density of states (22 atoms, 108 k-points, 400-point k-mesh for the density of states, spin-polarised): 2.0 min on 16 vCPUs (AMD EPYC)."]}}